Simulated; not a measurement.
{"formula": "Na5Pr4Si4O16F", "space_group": "I-4", "property": "point defect", "of": {"defect": "Fe on Pr's site"}, "method": {"name": "r²SCAN supercell at one k-point, searched from several starting structures in PBEsol, corrected for its size, and set against HSE06's band edges", "program": "VASP 6.6.1, with our DFT code for the band edges and the permittivity, and pydefect 0.10.1 for the correction", "known_error": "Twenty-nine levels of Ti to Cu, nearly all in tetrahedral semiconductors, were 0.2 eV from measured ones on average, but both in gaps of over 3.5 eV were 0.8 too high; formation energies were 0.5 eV off for Schottky and Frenkel pairs, nearly all in halides, and a like calculation of neutral oxygen vacancies was 0.8 eV off."}, "notes": ["Charges from +3 to −3 were calculated, in a supercell of 90 atoms whose images lie 11.8 Å apart. There, at one mean-value k-point, away from Γ, VASP relaxed 44 defect structures with PBEsol, and then, with r²SCAN, the best at each charge that the defect held. A relaxation stops, often at its first step in the second functional, once it is predicted to gain under 4 meV more in the first or 8 meV in the second, and that gain is counted. One that runs out of steps may have up to 50 meV left. The size correction (after Kumagai and Oba) uses a static permittivity of 10.5 to 16.8 by axis.", "Only the nearest neighbours are listed, so longer bonds may be left out.", "The remaining notes are on the crystal's structure and ground state.", "Pr is calculated as trivalent, with its 4f electrons held in the core, so their moment and levels are left out. Its PAW file is pslibrary's, regenerated with an added f projector that was set by agreement with VASP.", "Pr's filled 4f level can really lie above the anions' bands, and narrow the gap greatly.", "The gap in r²SCAN is usually too narrow, unless a real 4f level lies inside it."], "caution": "Some of these results are doubtful; see the notes after them.", "structure": {"cell": {"a": 12.019, "c": 5.495}, "sites": [["Na", "2a", 0, 0, 0], ["Na", "8g", 0.0885, 0.3947, 0.4839], ["Pr", "8g", 0.1177, 0.8155, 0.48], ["Si", "8g", 0.1008, 0.2478, 0.991], ["O", "8g", 0.0371, 0.2183, 0.7378], ["O", "8g", 0.0452, 0.1832, 0.22], ["O", "8g", 0.1052, 0.3825, 0.0333], ["O", "8g", 0.2018, 0.7715, 0.0493], ["F", "2b", 0, 0, 0.5]], "relaxed_in": "r²SCAN", "starting_structure": "a calculated one from the Materials Project"}, "values": {"stable_charges": null, "transition_levels": null, "formation_energy_with_fermi_level_at_valence_band_top_eV": null, "formation_energy_with_fermi_level_in_mid_gap_eV": null}, "ground_state": {"method": "r²SCAN", "program": "our DFT code", "energy_above_hull_meV_per_atom": 0, "magnetic_order_without_4f_moments": "none"}, "notes_on_the_results": {"notes": ["The band edges are HSE06's, by our DFT code, 6.2 eV apart. Aligned by the mean electrostatic potential, HSE06's valence-band top lies 0.78 eV below r²SCAN's, and its conduction-band bottom 0.15 eV above r²SCAN's, whose gap is 5.30 eV with the supercell's settings. The 4f electrons of Pr are held in the core, so any band edge, level or trapping that they would bring is left out. Unless it is said below, a deep level stays put while those edges move, so its depth changes by that edge's shift.", "The defect's levels aren't settled, since at a charge of +3 and +1 a run didn't finish or didn't settle.", "The study goes on without counting those runs of the defect, so none of the numbers below is settled. As the Fermi level rises through the gap, the defect's charge goes from +1 to 0, then −1, then −2. (+1/0) lies 1.35 eV above the valence-band top and 4.89 eV below the conduction-band bottom. (0/−1) lies 3.04 eV above the valence-band top and 3.20 eV below the conduction-band bottom. (−1/−2) lies 5.81 eV above the valence-band top and 0.43 eV below the conduction-band bottom.", "At a charge of −1, with four unpaired electrons and 93% of the atoms' spin on one Fe, it has 5 O at 1.94 to 2.52 Å, where Pr had 7 O at 2.37 to 2.63 Å and 1 F at 2.63 Å (of which 3 O are now 3.21 to 3.82 Å away and 1 F is now 3.21 Å away), and lies 1.1 Å off the site, and one Na atom has moved 0.7 Å towards the defect's site. At a charge of −2, with three unpaired electrons and 97% of the atoms' spin on one Fe, it has 5 O at 1.99 to 2.61 Å, where Pr had 7 O at 2.37 to 2.63 Å and 1 F at 2.63 Å (of which 3 O are now 3.33 to 3.85 Å away and 1 F is now 3.41 Å away), and lies 1.2 Å off the site, and one Na atom has moved 0.8 Å towards the defect's site. At a charge of 0, with five unpaired electrons and 85% of the atoms' spin on one Fe, it has 5 O at 1.90 to 2.06 Å, where Pr had 7 O at 2.37 to 2.63 Å and 1 F at 2.63 Å (of which 3 O are now 3.32 to 4.00 Å away and 1 F is now 3.32 Å away), and lies 1.2 Å off the site, and one Na atom has moved 0.7 Å towards the defect's site. At a charge of +1, with four unpaired electrons and 87% of the atoms' spin on one Fe, it has 5 O at 1.81 to 2.03 Å, where Pr had 7 O at 2.37 to 2.63 Å and 1 F at 2.63 Å (of which 3 O are now 3.31 to 4.04 Å away and 1 F is now 3.32 Å away), and lies 1.2 Å off the site, and 2 O atoms have moved 0.7 to 0.8 Å off their sites.", "Formation energy, not settled: 2.00 eV with the Fermi level in mid-gap (0.73 eV at the valence-band top and −1.55 eV at the conduction-band bottom), under the conditions of growth that favour the defect most, with chemical potentials, counted from the elements at 0 K, of −0.65 eV for Fe and −6.02 eV for Pr, in equilibrium with solid NaF from the Materials Project, solid Na₂SiO₃ from the Materials Project, solid NaPr₉Si₆O₂₆ (structure by analogy) and solid Fe₂O₃ from the Materials Project. Where the energy is below zero, the defect would form until it had moved the Fermi level. The competing phases have Pr only as trivalent, so a real phase with another valence could raise the defect's least cost.", "At a charge of 0 the defect can capture an electron from the conduction-band bottom, which frees 3.20 eV. Its luminescence isn't settled, since its levels aren't, so these numbers are only for information. The atoms then move, by 4.6 amu^½ Å in mass-weighted distance, and give 1.37 eV to phonons, so the emission peaks at 1.83 eV. Of that relaxation, 0.48 eV is the correction for the cell's size, mostly for the ions' polarisation beyond it. The motion and its forces are only those within the cell. By the forces that set off that motion, the phonons' mean energy is 66 meV, and so the Huang–Rhys factor is 21. That makes the band 0.71 eV wide at half its height in the cold, and 0.77 eV at 300 K. The two states' parabolas cross 0.61 eV up, which is the classical barrier to capture without light. Any error in HSE06's gap passes into these energies.", "At a charge of +3, +1 and −2 at least one starting structure didn't settle, or rearranged the whole cell, and is left out. Where Fe has a partly filled d or f shell, its levels are less sure, since r²SCAN misplaces such a shell. A real Pr ion may take a hole itself, and turn tetravalent, so a state or level that has holes on other atoms may not be real.", "These further numbers aren't settled. A state at a charge of +2 isn't counted, since a carrier is too loosely held for this method to be trusted on its energy. If it is counted, then by r²SCAN's own states, at +3, +2, +1, 0, −1, −2 and −3, (+2/+1) lies 0.05 eV above the valence-band top. A carrier in a wide orbital is counted from its band edge there, and moves with it from r²SCAN to HSE06. The energy of so spread a hole depends on the cell. At its one k-point, the perfect crystal's highest filled level lies 0.04 eV below the valence-band top."]}, "run_times": {"this_property": ["Our DFT code, r²SCAN single point (30 atoms, 24 k-points): 25 s on 4 vCPUs (Intel Xeon).", "Our DFT code, HSE06 single point with band energies (30 atoms, 24 k-points, bands at 1 k-point): 79 s on 16 vCPUs (AMD EPYC).", "Our DFT code, r²SCAN single point with band energies (30 atoms, 81 k-points, bands at 4 k-points): 14 s on 16 vCPUs (Intel Xeon).", "Our DFT code, r²SCAN DFPT Γ-point phonons, permittivity and Born charges with their ground state (30 atoms, 24 k-points): 25 min on 16 vCPUs (Intel Xeon).", "pydefect, finite-size charge corrections, 44 runs: 1 to 3 s each on 4 vCPUs, summing to 99 s.", "Its runs, timed or not, include those on the perfect crystal, and any on an element, but not those behind its hull of competing phases."]}}